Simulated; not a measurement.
{"formula": "FeCu2Al3", "space_group": "P4/mmm", "property": "a calculation that gave no result", "of": {"calculation": "the spins' linear response", "settings": {"transition": "Néel", "functional": "r2SCAN"}}, "method": {"name": "the spins' linear response, for the crystal as relaxed in r²SCAN", "program": "dft"}, "notes": ["The remaining notes are on the crystal's structure and ground state.", "r²SCAN puts the magnetic metals Cr, Fe and Co too low in energy beside many of their compounds, so one that has been made can seem unstable, most of all where that element is among its competing phases."], "caution": "The crystal's structure or ground state is in some doubt; see the notes after the results.", "structure": {"cell": {"a": 2.916, "c": 8.788}, "sites": [["Fe", "1a", 0, 0, 0], ["Cu", "2g", 0, 0, 0.3265], ["Al", "1d", 0.5, 0.5, 0.5], ["Al", "2h", 0.5, 0.5, 0.151]], "relaxed_in": "r²SCAN", "starting_structure": "a guess, made by putting other elements into another crystal's structure, and relaxing or resizing it with learned potentials"}, "ground_state": {"method": "r²SCAN", "program": "dft", "energy_above_hull_meV_per_atom": 5, "magnetic_order": "antiferromagnetic"}, "notes_on_the_results": {"notes": ["The calculation in r²SCAN gave no ordering temperature. The response couldn't be completed, as happens where a moment dies on the finer mesh or the state is unstable, so there are no values.", "The remaining notes are on the crystal's structure and ground state.", "DFT often gives a metal weak moments that the real one lacks, so this one's may not be real."]}, "run_times": {"this_calculation": ["r²SCAN single point (12 atoms, 100 k-points, spin-polarised, light settings): 10 s on 4 vCPUs (AMD EPYC).", "r²SCAN single point with exchange couplings, stopped by an error (12 atoms, 576 k-points, spin-polarised): 45 s on 16 vCPUs (AMD EPYC).", "Together these used 13 vCPU-minutes."]}}